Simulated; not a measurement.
{"step": "TaBr5* → TaBr4* + Br*", "covered_by": "Al*, 24 in the cell, or 17.2 a nm²", "face": "Al₃Ta(110)", "about": "Part of a network of reactions for the thermal atomic layer deposition of Al3Ta on itself. The slab was cut from the crystal at rev-vdW-DF2's lattice (a = 3.846, c = 8.550 Å), and is 8.1 Å thick, with its lowest 57% of atoms held and Al outermost. In rev-vdW-DF2 it had the lowest surface energy of 23 endings of 9 low-index faces that aren't polar, each in its smallest cell, at chemical potentials midway between those of the film's equilibria with its two neighbouring solids. In rev-vdW-DF2's tests of this slab with Cl, CO and an adatom, a finer k-mesh than the energies' moved an energy of adsorption by up to 0.01 eV (0.7%), a wider cell (where the site was the same) by 0.01 eV (0.6%), and more held layers by 0.04 eV (2.3%), where the percentages are of those energies' mean size.", "method": "Plane-wave PAW DFT in our DFT code. rev-vdW-DF2 made the structures and vibrations, from starts that learned potentials proposed, and r²SCAN+rVV10, optB88-vdW and RPBE are single points on those structures. optB88-vdW is close kin to rev-vdW-DF2, so their agreement shows little. RPBE has no dispersion, so it binds large fragments too weakly, to the slab and to each other. A star marks what is adsorbed. Energies are electronic, with no zero-point energy unless they say so. PET-MAD ran with D3 dispersion. The slab is Al66Ta18, with its lowest 48 atoms held, in a cell of 1.40 nm² by 30 Å, with a dipole correction. Its k-mesh is 2×2 shifted for structures and 3×3 for energies, which are extrapolated from a Gaussian smearing of 0.2 eV. Each energy had a search for lower electronic states. rev-vdW-DF2's also tested for a magnet, and the other methods have spin only where it found one. In a bond or a structure the slab's atoms are marked (s) and the layer's (l), and z is from the slab's highest atom under the layer alone. Atoms count as bonded within 1.22 times the sum of their covalent radii plus 0.1 Å, and hollows of different stacking aren't told apart. Wavenumbers are with the slab held still, so by the reduced mass the stretch of a bond to one of its atoms is too low, by up to about half where that atom is much the lighter. The layer is held still too, so the stretch of a heavy atom's bond to one of its light atoms can be several times too low. The layer serves as the surface. Its atoms stay near their places in the lowest arrangement found in which all touch the slab, and none of the slab's moves by over about 1.8 Å. Each energy is taken against that layer alone. Whatever the equation names is added to the whole layer. Whether such a layer would form, or last at a process's temperature, isn't tested here. Each reactant and product is at its lowest found, in a cell of its own with the whole layer.", "the_layer_alone_in_rev-vdW-DF2": {"copies_by_their_bonds": {"Al to 1 Al": 12, "Al to 5 Al": 6, "Al to 4 Al and 1 Ta": 6}, "contacts_of_bonding_length_between_copies": {"Al–Al": 72}}, "search": "The learned potential PET-MAD began 18 scans and 40 guesses with the bonds half made, and refined the lowest. DFT tried 3 of its lowest paths, and a lower one may exist. Moves between sites are taken to be faster than the step.", "known_errors": ["Against 15 barriers of small molecules on Ru, Rh, Ir and NiAl, derived from measurements (three are those of functionals that match molecular beams, one of them RPBE), the mean absolute error was 0.41 eV (46% of the mean size) in rev-vdW-DF2, 0.50 (55%) in r²SCAN+rVV10, 0.35 (39%) in optB88-vdW and 0.16 (18%) in RPBE. On average rev-vdW-DF2 put the 7 from the gas 0.56 eV (77%) too low, the 5 splittings on the surface 0.29 eV (31%) too low and the 3 recombinations 0.28 eV (22%) too high. In rev-vdW-DF2, 29 differences between them of over 0.2 eV (0.87 on average) were 58% off, and 86% had the right sign. So rev-vdW-DF2 missed our pass mark (0.2 eV and 25%, with differences under 50% off and 85% right in sign). RPBE met it. Trends between faces are barely tested. No measured case had a halogen, a precursor or a large ligand, or was on Mo or a silicide.", "In all 26 whole reactions that were checked against tabulated enthalpies (of metal halides, carbonyls and RuO₄), all four methods put the way from the gaseous precursor to the film too far uphill, by a mean 1.6 to 1.9 eV a molecule (47% to 57% of the mean size). Their spread doesn't show this error, and how it's shared among the steps is unknown.", "That check is of clean faces. Among spectators only two values were checked, water's binding among O on Ru and CO's barrier to burning among O on Rh (with 0.44 of a layer, against the measured 0.5), and the mean absolute error was 0.18 eV (20% of the mean size) in rev-vdW-DF2, 0.33 (37%) in r²SCAN+rVV10, 0.18 (21%) in optB88-vdW and 0.27 (30%) in RPBE. These are too few for a pass.", "A lower arrangement may exist. A fragment that is no step's reactant has seldom had such a start.", "Of 161 random states and tops on covered faces, a search twice as long from another seed found one lower by over 0.1 eV for 29 (18%), by 1.12 eV at most, and only a higher one for 25. It found one for 1 of the 2 that had none.", "In 14 random cases with no spin in the narrower cells, VASP's r²SCAN+rVV10 gave the saddles' heights over their two ends within 0.008 eV of this program's on average (1.0% of their mean size), and 0.04 eV at worst."], "outcome": "The top is a saddle that was converged on DFT's forces, with a negative curvature along its mode. DFT relaxations from its two sides gave the structures before and after it. Those could stop at 0.05 eV/Å, so either may be a shelf and no true minimum.", "top_above_the_reactants_eV": {"covered": {"rev-vdW-DF2": 0.2, "r²SCAN+rVV10": -0.04, "optB88-vdW": 0.33, "RPBE": 0.29, "range": "0.37 eV, 172% of their mean size (0.37 eV without RPBE)"}, "clean": {"rev-vdW-DF2": 0.13, "r²SCAN+rVV10": 0.24, "optB88-vdW": 0.16, "RPBE": 0.19}}, "top_above_the_free_molecule_eV": {"covered": {"rev-vdW-DF2": -1.15, "r²SCAN+rVV10": -1.23, "optB88-vdW": -1.18, "RPBE": 0.4, "range": "1.63 eV, 165% of their mean size (0.08 eV without RPBE)", "signs": "differ, but only by RPBE's"}, "clean": {"rev-vdW-DF2": -2.23, "r²SCAN+rVV10": -2.4, "optB88-vdW": -2.21, "RPBE": -0.73}}, "rise_of_the_top_from_the_clean_face_eV": {"rev-vdW-DF2": 1.08, "r²SCAN+rVV10": 1.17, "optB88-vdW": 1.03, "RPBE": 1.13, "range": "0.14 eV, 13% of their mean size (0.14 eV without RPBE)", "signs": "agree"}, "rates": {"about": "By transition-state theory, at kT/h over the highest in free energy of the top and the two sides, with no tunnelling, diffusion or count of equivalent paths. Where two fragments meet, a constant is per site, and is to be multiplied by both coverages. The adsorbate's atoms vibrate harmonically on a rigid slab, with imaginary modes and those under 50 cm⁻¹ raised to that, which understates the entropy of what is loosely bound. They leave out the layer's own vibrations and the entropy of its arrangements. The products apart have no energy here, so no rise to them is counted.", "°C": [200, 300, 400], "forward": {"rev-vdW-DF2_zero_point_change_to_the_top_eV": 0.0, "rev-vdW-DF2_prefactor_over_the_top_at_300_°C_per_s": "8.9e+11", "log10_rate_constant_per_s": {"rev-vdW-DF2": [9.9, 10.2, 10.5], "r²SCAN+rVV10": [12.4, 12.3, 12.2], "optB88-vdW": [8.4, 9.1, 9.5], "RPBE": [8.9, 9.4, 9.8], "range": [4.0, 3.2, 2.7], "range_without_RPBE": [4.0, 3.2, 2.7]}}, "from_the_gas": {"about": "Of an ideal gas that is trapped at every collision, and then either leaves or takes this step, on 15 sites a nm².", "collisions_per_site_and_s_at_10_Pa": [3400.0, 3000.0, 2800.0], "log10_chance_per_collision": {"rev-vdW-DF2": [0.0, 0.0, 0.0], "r²SCAN+rVV10": [0.0, 0.0, 0.0], "optB88-vdW": [0.0, 0.0, 0.0], "RPBE": [-10.0, -9.0, -8.3], "range": [10.0, 9.0, 8.3], "range_without_RPBE": [0.0, 0.0, 0.0]}}}, "in_rev-vdW-DF2": {"apart": {"TaBr5*": "Ta to 2 Al; Br to 1 Al (×3)"}, "along_the_path": {"before": {"eV_against_the_top_on_the_structures_mesh": -0.04, "parting_Ta1–Br3_Å": 2.9, "bonded": "Ta to 4 Al; Br to 1 Al (×3); Br to 2 Al"}, "top": {"eV_against_the_top_on_the_structures_mesh": 0.0, "parting_Ta1–Br3_Å": 3.46, "bonded": "Ta to 4 Al; Br to 1 Al (×3); Br to 2 Al"}, "after": {"eV_against_the_top_on_the_structures_mesh": -0.25, "parting_Ta1–Br3_Å": 4.23, "bonded": "Ta to 6 Al; Br to 1 Al (×3); Br to 2 Al"}}, "at_the_top": {"bonds_to_the_slab_Å": {"Ta1–Al(l)": [2.71, 2.75, 2.94, 3.26], "Br2–Al(l)": [2.46], "Br3–Al(l)": [2.47, 2.75], "Br4–Al(l)": [2.41], "Br6–Al(l)": [2.49]}, "own_bonds_Å": {"Ta1–Br2": 2.79, "Ta1–Br4": 2.83, "Ta1–Br5": 2.56, "Ta1–Br6": 2.71}, "bader_charge_e": "not given, as its basins were doubtful", "work_function_eV": {"the_layer_alone": 4.35, "with_it": 5.0}, "wavenumbers_cm-1": "10 23 32 39 53 58 77 83 88 97 108 121 144 146 154 161 175 201", "structure_Å": "Ta1 0.00 0.00 4.36; Br2 -1.91 -1.84 5.23; Br3 1.78 2.94 4.72; Br4 -2.23 1.59 5.08; Br5 0.15 0.30 6.90; Br6 2.50 -0.82 5.02; Al(l) -1.23 -0.08 1.70; Al(l) 1.56 0.10 1.50; Al(l) 0.23 -2.15 2.73; Al(l) 0.10 2.19 2.69; Al(l) -2.61 -2.12 2.89; Al(l) 3.05 2.20 2.73; Al(l) -2.64 2.17 2.78; Al(l) 2.98 -2.03 2.89"}}, "notes": ["Where a top lies below the reactants or the products, the barrier is only the rise to the higher of those.", "In RPBE the reactant lies above the free molecule at this structure, so barriers and rates from that state mean little there."], "doubts": ["Some of these results are doubtful; see the notes after them."], "notes_on_the_results": {"doubts": ["On a rigid slab the saddle has no imaginary mode, so its lowest one is left out of the rates.", "The clean face's top had the program's warning on its electronic state: unconfirmed state."]}, "run_times": ["a search for a fragment's layers with the learned potential PET-MAD (114 atoms): 2,377 s on 16 vCPUs (AMD EPYC).", "anneals by molecular dynamics, and relaxations with a learned potential, and not DFT (108 atoms): 143 s on one shared H100.", "relaxations with a learned potential, and not DFT (108 atoms): 1 s on one shared H100.", "rev-vdW-DF2 relaxation of a slab in our DFT code, 2 runs (108 atoms): 69 to 79 s each on 16 vCPUs (AMD EPYC, Intel Xeon).", "rev-vdW-DF2 single point on a slab in our DFT code, with a search for lower electronic states, 4 runs (108 to 114 atoms): 59 to 945 s each on 16 vCPUs (AMD EPYC, Intel Xeon).", "a search for a fragment's poses with the learned potential PET-MAD (114 atoms): 1,102 s on 16 vCPUs (Intel Xeon).", "a search for a step's saddles with the learned potential PET-MAD (114 atoms): 1,582 s on 16 vCPUs (AMD EPYC).", "rev-vdW-DF2 search for a saddle and its ends in our DFT code, with the learned potential PET-MAD choosing the steps (114 atoms): 840 s on 16 vCPUs (AMD EPYC).", "r²SCAN+rVV10 single point on a slab in our DFT code, with a search for lower electronic states, 2 runs (108 to 114 atoms): 189 to 368 s each on 16 vCPUs (AMD EPYC, Intel Xeon).", "optB88-vdW single point on a slab in our DFT code, with a search for lower electronic states, 2 runs (108 to 114 atoms): 53 to 62 s each on 16 vCPUs (AMD EPYC).", "RPBE single point on a slab in our DFT code, with a search for lower electronic states, 2 runs (108 to 114 atoms): 61 to 133 s each on 16 vCPUs (Intel Xeon).", "rev-vdW-DF2 force constants of an adsorbate by finite differences in our DFT code (114 atoms): 1,577 s on 16 vCPUs (Intel Xeon)."]}